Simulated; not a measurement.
{"formula": "Sr2RuO4", "space_group": "I4/mmm", "property": "the elastic constants, and the bulk, shear and Young's moduli", "method": {"name": "small strains, starting from the crystal as relaxed in SCAN", "program": "VASP 6.6.1", "run_in": "SCAN", "as_run": ["VASP strained the relaxed crystal, in SCAN."], "in_general": "The cell is strained slightly along each independent direction, its atoms are relaxed, and the elastic constants are read from the stresses, in the ground state's own method and magnetic order. The moduli are Hill's means for a dense polycrystal at 0 K. They say how a perfect crystal gives at first, and nothing of when it yields or breaks. Our DFT code, VASP or ABINIT gives the forces and stresses, and our own scripts fit the constants to them. Outside our DFT code they also relax the atoms, and they correct VASP's stress for its cutoff.", "caveats": ["The ground state's runs didn't search the filling of the open d or f shell, so a state of lower energy, perhaps with a gap, may have been missed."]}, "notes": ["VASP strained the relaxed crystal, in SCAN."], "structure": {"cell": {"a": 3.882, "c": 12.655}, "sites": [["Sr", "4e", 0, 0, 0.354], ["Ru", "2a", 0, 0, 0], ["O", "4c", 0, 0.5, 0], ["O", "4e", 0, 0, 0.1617]], "relaxed_in": "SCAN", "starting_structure": "a measured one from the Crystallography Open Database"}, "values": {"bulk_modulus_in_GPa": 154, "shear_modulus_in_GPa": 80, "Young's_modulus_in_GPa": 205}, "notes_on_the_results": {"notes": ["Elastic constants in GPa (atoms relaxed under strains of about 2%, x along a and y in the plane of a and b): C₁₁ = 321, C₁₂ = 66.2, C₁₃ = 84.8, C₃₃ = 273, C₄₄ = 66.6, C₆₆ = 59.1.", "A polycrystal, by Hill's mean: bulk modulus 154 GPa, shear modulus 80.3 GPa, Young's modulus 205 GPa, Poisson's ratio 0.28."]}, "run_times": {"this_calculation": ["The learned potential PET-OMat, finite-difference Hessian to precondition DFT's relaxation, 5 runs (7 atoms): 9 s each on 4 vCPUs (AMD EPYC), summing to 45 s.", "VASP, SCAN relaxation in a fixed cell for the elastic constants, 5 runs (7 atoms, 18×18×18 k-mesh, spin-polarised): from 12 min (2 steps) to 85 min (3 steps) on 32 vCPUs (AMD EPYC), summing to 4.1 h.", "Together these used 132 vCPU-hours."]}}